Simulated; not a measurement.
{"formula": "Sb2Te3", "space_group": "R-3m", "property": "the optical frequencies, with the atoms that move in each", "method": {"name": "lattice dynamics at Γ, starting from the crystal as relaxed in vdW-DF3-opt2", "program": "VASP 6.6.1", "run_in": "vdW-DF3-opt2", "as_run": ["VASP calculated the vibrations at Γ from displacements in vdW-DF3-opt2, for the relaxed crystal."], "in_general": "The harmonic frequencies at the zone centre of the primitive cell are calculated in the ground state's own method and magnetic order, for a metal or an insulator. They leave out the longitudinal shift, anharmonicity and the rest of the zone, so they can't show that a crystal is stable. Against 15 or more crystals' measurements, r²SCAN's and HSE06's highest frequency was typically 2 or 3% off, more if soft. Our DFT code gives the force constants, or VASP the forces on displaced atoms, from which our own scripts take them. The scripts impose the crystal's symmetry and the acoustic sum rule, and find the modes."}, "notes": ["VASP calculated the vibrations at Γ from displacements in vdW-DF3-opt2, for the relaxed crystal."], "values": {"lowest_optical_vibration_at_Γ_in_cm⁻¹": 48, "highest_vibration_at_Γ_without_the_longitudinal_shift_in_cm⁻¹": 162}, "structure": {"cell": {"a": 4.315, "c": 30.261}, "sites": [["Sb", "6c", 0, 0, 0.3988], ["Te", "3a", 0, 0, 0], ["Te", "6c", 0, 0, 0.2111]], "relaxed_in": "vdW-DF3-opt2", "starting_structure": "a measured one from the Crystallography Open Database"}, "notes_on_the_results": {"notes": ["Optical vibrations at Γ in cm⁻¹, each with the element that has the largest share of its kinetic energy: 48 (×2, 57% Sb), 65 (×2, 60% Sb), 69 (65% Te), 98 (×2, 99% Te), 104 (96% Te), 113 (×2, 57% Te), 144 (57% Sb), 162 (65% Sb).", "Each element's frequency in cm⁻¹, if one of its atoms moved in every primitive cell, all in step, with the other atoms held, as a root mean square over sites and directions: Sb 91 and Te 89. The root mean square of all the frequencies at Γ, with the three acoustic ones as zero, is 90 cm⁻¹."]}, "run_times": {"this_calculation": ["VASP, vdW-DF3-opt2 forces in one displaced cell for Γ phonons, 5 runs (5 atoms, 675 k-points): 2.5 to 4.7 min each on 16 vCPUs, summing to 18 min."]}}